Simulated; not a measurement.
{"formula": "AgCl", "space_group": "Fm-3m", "property": "phonon spectrum", "method": {"name": "harmonic phonons by finite displacements in r²SCAN", "program": "Our DFT code for the forces and phonopy 4.13 for the interpolation, with our own scripts for the force constants and sums", "known_error": "In our tests of r²SCAN on insulators without moments, the highest optical frequency at Γ, without any longitudinal shift, was typically 1.3% from the measured one (91 crystals) and the entropy at 298 K 1.2% (62), with nine in ten within about 6 and 4%, but one soft polar mode was 30% too low."}, "notes": ["The force constants are from frozen waves at 19 distinct wavevectors, on a superlattice that is at least 22 Å across.", "The LO–TO splitting is from Born charges and ε∞ found by perturbation theory in our DFT code with r²SCAN.", "The optical frequencies at Γ are without the shift of the longitudinal modes.", "The sums over the modes are given whether or not the crystal survives to each temperature, and leave out anharmonicity and thermal expansion.", "An instability between the calculated wavevectors could be missed, as could a weak one to a uniform strain.", "The Debye temperature is that of a Debye spectrum with the same mean frequency, and can lie far from the usual one, which rests on the sound waves.", "The dispersion's lines are in the reciprocal axes of the conventional cell, and run from Γ up to the wave that doubles the primitive cell. A point with * is interpolated, which is least sure for the lowest branches, and can make a real mode imaginary. At ζ = 0 the longitudinal modes have their shift for that direction.", "The remaining notes are on the crystal's structure and ground state.", "r²SCAN puts Cu's and Ag's filled d levels too high, so such a compound's gap is typically 1 to 2 eV too narrow, and can close."], "caution": "The crystal's structure or ground state is in some doubt; see the notes after the results.", "values": {"has_imaginary_modes": false, "highest_frequency_cm-1": 196, "optical_frequencies_at_gamma_cm-1": [115, 115, 115], "highest_longitudinal_frequency_at_gamma_cm-1": 179, "frequencies_at_zone_boundary_cm-1": {"X": [32, 32, 51, 151, 151, 186], "L": [63, 63, 66, 66, 99, 196]}, "dispersion_cm-1": {"(ζ, 0, 0)": {"ζ = 0": [0, 0, 0, 115, 115, 179], "ζ = 1/4": [14, 14, 51, 121, 121, 173], "ζ = 1/2": [24, 24, 81, 135, 135, 164], "ζ = 3/4": [30, 30, 69, 147, 147, 177], "ζ = 1": [32, 32, 51, 151, 151, 186]}, "(ζ, ζ, 0)": {"ζ = 0": [0, 0, 0, 115, 115, 179], "ζ = 1/4": [20, 34, 63, 96, 127, 180], "ζ = 1/2": [36, 60, 73, 88, 154, 178], "ζ = 3/4": [41, 47, 67, 127, 167, 177], "ζ = 1": [32, 32, 51, 151, 151, 186]}, "(ζ, ζ, ζ)": {"ζ = 0": [0, 0, 0, 115, 115, 179], "ζ = 1/8*": [18, 18, 40, 112, 112, 183], "ζ = 1/4": [35, 35, 73, 100, 100, 188], "ζ = 3/8*": [50, 50, 83, 83, 93, 193], "ζ = 1/2": [63, 63, 66, 66, 99, 196]}}, "density_of_states": {"bin_width_cm-1": 10, "percent_of_modes": [0, 1, 3, 9, 11, 10, 4, 8, 6, 5, 4, 4, 4, 5, 4, 4, 2, 6, 9, 2]}, "mean_frequency_cm-1": 99, "mean_frequency_by_element_cm-1": {"Ag": 65, "Cl": 133}, "debye_temperature_of_the_mean_frequency_K": 189, "widest_gap_cm-1": 0, "zero_point_energy_meV_per_atom": 18.3, "vibrational_free_energy_meV_per_atom": {"50 K": 16, "100 K": 7, "200 K": -25, "298 K": -69, "600 K": -249, "1000 K": -547}, "vibrational_entropy_J_per_K_mol_atoms": {"50 K": 10.5, "100 K": 22.7, "200 K": 38.3, "298 K": 47.9, "600 K": 65.1, "1000 K": 77.8}, "isochoric_heat_capacity_J_per_K_mol_atoms": {"50 K": 14.0, "100 K": 20.6, "200 K": 23.7, "298 K": 24.4, "600 K": 24.8, "1000 K": 24.9}, "isochoric_specific_heat_at_298_K_J_per_g_K": 0.34, "mean_on_site_force_constant_N_per_m": {"Ag": 33, "Cl": 41}, "rms_displacement_along_one_axis_at_298_K_Å": {"Ag": 0.18, "Cl": 0.174}, "rms_displacement_along_one_axis_at_0_K_Å": {"Ag": 0.055, "Cl": 0.068}}, "measured": ["The measured heat capacity is 25.4 J/(K·mol of atoms), at 298 K, from a thermochemical table (quoted by the CRC Handbook of Chemistry and Physics, 2000).", "The measured standard entropy is 48.15 J/(K·mol of atoms), at 298 K, from a thermochemical table (quoted by the CRC Handbook of Chemistry and Physics, 2000).", "The measured highest zone-centre phonon that isn't an LO mode is 119 cm⁻¹, at 25 K, from reflection spectra, on a bulk crystal (Strimer and co-authors).", "A measured heat capacity is at constant pressure, and so tends to lie above one at constant volume. It also includes any share of the spins and of the conduction electrons.", "A measured entropy includes any share of the spins and of the conduction electrons, and what expansion adds, which a value at a fixed volume leaves out.", "A measured frequency includes anharmonicity, which a harmonic one leaves out, and a mode that the measurement doesn't see can lie higher.", "Measured: Debye temperature 183 K (298 K, calorimetric, fitted to room-temperature data).", "Measured: heat capacity 50.8 J/(mol K) (298.15 K, evaluated compilation).", "Measured: heat capacity 50.79 J/(mol K) (298 K).", "Measured: highest zone-centre phonon 105 cm⁻¹ (290 K, far-infrared reflection).", "Measured: standard entropy 23 cal/(mol K), or 48.1 J/(K·mol of atoms) (298 K, heat capacity integration).", "Measured: standard entropy 23 cal/(mol K) (298 K, heat capacity integration).", "Measured: standard entropy 22.97 cal/(mol K) (298 K, low-temperature calorimetry).", "Measured: zone-centre LO phonon 24 meV.", "Measured: zone-centre LO phonon 197 cm⁻¹.", "Measured: zone-centre LO phonon 196 cm⁻¹ (NaCl type)."], "structure": {"cell": {"a": 5.546}, "sites": [["Ag", "4a", 0, 0, 0], ["Cl", "4b", 0.5, 0.5, 0.5]], "relaxed_in": "r²SCAN", "starting_structure": "a measured one from the Crystallography Open Database"}, "ground_state": {"method": "r²SCAN", "program": "our DFT code", "energy_above_hull_meV_per_atom": 0, "magnetic_order": "none"}, "notes_on_the_results": {"notes": ["The zone's boundary is listed only where a wave doubles the cell. The softest mode there has 86% of its kinetic energy on Ag and 14% on Cl, and moves the atoms mostly across the wavevector. Ag moves furthest.", "The spectrum has no gap wider than 6 cm⁻¹.", "The remaining notes are on the crystal's structure and ground state.", "Only estimates put some other structures of this formula higher, so one may still be lower. They rest partly on a stored DFT result in VASP's r²SCAN+rVV10, shifted by a fit to the scale of our DFT code's r²SCAN, and partly on structures that a learned potential relaxed, and DFT didn't."]}, "run_times": {"this_property": ["Our DFT code, r²SCAN single point, 12 runs: from 10 s (4 atoms, 256 k-points) to 22 s (8 atoms, 128 k-points) on 4 vCPUs, summing to 3.1 min.", "Our DFT code, r²SCAN single point, 17 runs (16 atoms, 64 k-points): 9 to 18 s each on 16 vCPUs (AMD EPYC), summing to 4.0 min.", "Our DFT code, r²SCAN DFPT permittivity and Born charges with their ground state (2 atoms, 6×6×6 k-mesh, further k-points of its own for the field's response): 13 s on 4 vCPUs (Intel Xeon).", "phonopy, phonon spectrum and thermal properties from given force constants (2 atoms): 2 s on 4 vCPUs (AMD EPYC).", "phonopy, phonon density of states from given force constants (2 atoms): 4 s on 4 vCPUs (AMD EPYC).", "phonopy, phonon dispersion from given force constants (2 atoms): 2 s on 4 vCPUs (AMD EPYC).", "Together these used 78 vCPU-minutes."]}}